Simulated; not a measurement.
{"formula": "Sc5Co2PtIn2", "space_group": "P4/mbm", "property": "magnetic ground state among collinear orders", "method": {"name": "r²SCAN", "program": "dft", "known_error": "On metals of V to Ni other than oxides and halides in our tests, it told rightly whether a magnet has a net moment or is an antiferromagnet in 82 of 96, made strong magnets' net moments 14% too large on average, and gave moments to 13 of 22 that have no magnetic order. Its competing phases and elements may have used any of our builds. Put on one zero, their energies agreed within 0.13 meV per atom in nine of ten, but about one magnetic run in fifty ended in another state."}, "notes": ["The moments are spins alone, and a site's is that within a sphere whose radius is about 0.4 of its atom's shortest bond.", "A label such as Sc1 counts that element's sites, in the structure's order.", "The values with spin–orbit coupling rest on a further run, with no atom moved and the spins started along c. All the others leave it out.", "Moments that are too large can reverse the polarisation's sign, as they do in iron.", "r²SCAN puts the magnetic metals Cr, Fe and Co too low in energy beside many of their compounds, so one that has been made can seem unstable, most of all where that element is among its competing phases.", "In our tests r²SCAN made most magnetic metals' net moments too large, a few by over half. A weak moment can be several times too large, and even a large one may not be real."], "caution": "Some of these results are doubtful; see the notes after them.", "values": {"magnetic_order": "ferromagnetic", "kind_of_order_is_decided_in_this_method": false, "net_moment_μB_per_formula_unit": 0.67, "magnetisation_T": 0.041, "site_moments_μB": {"Sc1": -0.12, "Sc2": -0.08, "Co": 0.77}, "spin_polarisation_at_fermi_level_percent": -25, "with_spin_orbit": {"sizes_of_spin_moments_μB": {"Co": 0.77}, "net_spin_moment_μB_per_formula_unit": 0.73}, "without_it_on_the_same_k_points": {"sizes_of_spin_moments_μB": {"Co": 0.79}, "net_spin_moment_μB_per_formula_unit": 0.81}, "list_of_orders": [{"order": "parallel spins", "energy_meV_per_magnetic_atom": 0}, {"order": "spins opposed in none of the Co–Co pairs at 4.08 Å and all at 5.99 Å", "energy_meV_per_magnetic_atom": 4.1}, {"order": "spins opposed in half of the Co–Co pairs at 4.08 Å and half at 5.99 Å", "energy_meV_per_magnetic_atom": 4.4}, {"order": "spins opposed in none of the Co–Co pairs at 4.08 Å and half at 5.99 Å", "energy_meV_per_magnetic_atom": 6.4}]}, "structure": {"cell": {"a": 10.855, "c": 3.242}, "sites": [["Sc", "2c", 0, 0.5, 0.5], ["Sc", "8j", 0.0711, 0.2008, 0.5], ["Co", "4g", 0.3672, 0.8672, 0], ["Pt", "2a", 0, 0, 0], ["In", "4g", 0.1733, 0.6733, 0]], "relaxed_in": "r²SCAN", "starting_structure": "a calculated one from the Alexandria database"}, "ground_state": {"method": "r²SCAN", "program": "dft", "energy_above_hull_meV_per_atom": 114}, "notes_on_the_results": {"notes": ["By their coarse meshes of k-points, the list's energies can be several meV off.", "The polarisation is averaged over about 0.1 eV, and is negative since it favours the minority spin.", "The magnetic order is undecided, since the lowest states are too close to rank with confidence. One of them has opposed spins and no net moment, and the values are for another.", "This is the lowest state found from 11 collinear starts. The list's distances and energies, per Co, are from rougher runs with fewer k-points, on the structure relaxed from parallel spins. With the full k-points, and relaxed only where that promised a gain, the best other state lies 1.5 meV per Co higher. The list leaves out further states, from +7.2 up."]}}